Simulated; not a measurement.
{"material": "amorphous SiO₂/largely crystalline HfO₂ with an oxide layer of 75% P and 25% Zr", "family": "dipole layers between amorphous silica and largely crystalline hafnia", "design": {"dopant": "Zr", "codopant": "P", "share": 75}, "added_cations_1e14_per_cm2": {"P": 5.44, "Zr": 1.81}, "method": "Learned potentials made this structure. NEP89 quenched the two films, and PET-MAD relaxed them, and then, with every mass set to 25 u, melted the middle of the stack at 5000 K, held it at 3200 K for 4.5 ps, cooled it to 1400 K in 9 ps and then to 100 K, and relaxed it. r²SCAN at 500 eV (PAW, Γ point, dipole correction) then relaxed it for up to 12 steps, towards 0.12 eV/Å. Atoms tagged 0 stayed where the potentials put them, and those tagged 2 moved as one body. The undoped stacks' and crystalline oxides' values were calculated beforehand in the DFT code, with the same PAW files. A threshold shift is the vacuum step of a blank, which is the same stack with a layer of HfO₂, less this stack's. In trials with P alone, no chain of bonds joined the silica to the hafnia in 3 of 16 cells. The shift of such a cell is that of two separate faces with the oxide between them, and not of a bonded gate stack.", "check_against_measurements": "This method missed its check: for six elements, differences between mean shifts were 0.32 V off, where 0.25 was allowed and predicting no change gives 0.44. That supports a large change's direction, and not its size. The other quantities are unchecked. No measured shift was compared for P. No measured shift was compared for Zr.", "limits": "There is no silicon channel, gate metal or fixed charge, and the layer was put at the interface by hand. The potentials have no explicit long-range electrostatics. PET-MAD's energies favour large dipoles more than r²SCAN's do, so it probably exaggerates differences between layers. The slab's free faces can set its gap. The melt's height is fixed by an assumed volume for each oxide, which the added thickness mostly repeats.", "note": "This is one small glass. Its step scatters from glass to glass by 0.6 to 1.2 V, depending on the layer, so only the mean of many is a prediction. A state's shares are as the DFT code divides it among the atoms, and another division would give other shares.", "zero_of_the_shifts": "The blank only adds HfO₂ to HfO₂, which should shift nothing, yet its vacuum step lies 0.26 ± 0.05 V from that of the stack with no layer, for an unknown cause. So the zero of these shifts is unsure by about that much, and those from the blank were mostly more negative than the measured ones.", "threshold_shift_of_all_cells_V": {"mean": -0.471, "standard_error": 0.108, "cells": 128, "mean_from_the_stack_with_no_layer": -0.206}, "r2SCAN": {"vacuum_step_hafnia_less_silica_eV": -1.313, "slab_gap_eV": 3.481, "highest_filled_state_shares": {"O": 0.94, "Si": 0.0, "Hf": 0.01, "P": 0.05, "Zr": 0.01}, "lowest_empty_state_shares": {"O": 0.39, "Si": 0.0, "Hf": 0.61, "P": 0.0, "Zr": 0.0}, "threshold_shift_V": -0.478, "largest_force_left_eV_per_angstrom": 0.624, "dopants": {"P": {"effective_coordination_number": 3.82, "oxygen_bond_angstrom": 1.537, "share_of_its_oxygens_on_Si": 0.14, "share_of_its_oxygens_on_Hf": 0.36}, "Zr": {"effective_coordination_number": 5.03, "oxygen_bond_angstrom": 2.069, "share_of_its_oxygens_on_Si": 0.09, "share_of_its_oxygens_on_Hf": 0.45}}, "Si_O_Si_bridges": 46, "oxygens_on_one_Si": 4, "O_O_bonds": 0}, "structure_from_the_learned_potentials": {"cell_angstrom": [10.5, 10.5, 30.0], "elements": "O O Si O Si O Si O O O O Si O Si O O Si O O O O O O Si O O O O Si O O O Si Si Si O O Si O O Si O Si O O Si Si O O Si O Si Si O Si Si O O O O O O O O O O O Si O O Si Si Hf O O Hf O Hf Hf O O O O O O Hf O Hf O O O O O Hf Hf O Hf Hf O O Hf Hf O O Hf Hf Hf O O Hf O Hf O O O O O O Hf Hf O O O Hf O Hf O O O O O O O O O O O O Hf O O O Hf Hf O O O O O O P P O Zr O O P O O Zr O P O O O O P O O P O", "tags": "111000110001001010101111110011110111101001001100010100001011100110110101222222112212222211212222122111211211212111222212121211211121111121121121111111111111111111111111111", "positions_angstrom": [[8.114, 3.715, 12.568], [3.431, 5.814, 10.024], [0.544, 6.257, 10.878], [10.055, 2.446, 8.974], [4.059, 4.326, 6.024], [10.076, 6.903, 7.816], [3.237, 6.628, 11.433], [8.447, 1.12, 12.669], [9.13, 8.247, 5.938], [6.52, 6.773, 7.779], [8.006, 0.011, 5.87], [4.654, 9.038, 10.464], [5.602, 4.932, 5.959], [1.937, 6.441, 5.717], [1.152, 7.298, 9.755], [5.473, 0.71, 6.607], [7.176, 4.96, 12.11], [7.048, 4.171, 8.011], [7.462, 6.546, 12.252], [9.766, 10.467, 7.723], [8.95, 0.37, 10.176], [5.565, 7.878, 9.863], [3.875, 9.742, 9.24], [3.202, 0.701, 9.404], [4.807, 3.798, 9.477], [9.84, 6.991, 11.584], [3.003, 5.303, 5.178], [2.064, 6.485, 7.342], [9.075, 10.487, 11.744], [5.918, 4.613, 13.096], [2.087, 3.533, 9.405], [4.195, 6.222, 12.697], [3.913, 1.186, 6.451], [8.376, 7.594, 11.405], [6.4, 3.71, 9.447], [4.077, 1.572, 10.461], [1.76, 6.221, 11.936], [9.46, 9.825, 6.233], [6.944, 4.784, 10.523], [7.665, 1.368, 8.064], [1.809, 9.397, 5.974], [8.071, 7.733, 9.805], [6.841, 5.403, 6.956], [6.835, 9.361, 7.983], [8.351, 9.074, 12.048], [0.587, 3.278, 10.01], [6.793, 7.977, 8.838], [0.389, 10.054, 5.449], [3.007, 0.001, 5.741], [5.588, 1.346, 11.001], [3.948, 2.685, 5.732], [3.406, 4.456, 9.106], [1.074, 7.456, 8.177], [0.328, 6.162, 5.412], [9.141, 1.09, 8.739], [9.542, 6.713, 6.29], [4.37, 1.219, 14.486], [3.537, 4.511, 7.505], [6.599, 2.193, 10.023], [5.64, 10.195, 11.097], [0.066, 4.794, 10.324], [3.166, 1.264, 7.896], [1.465, 8.93, 7.537], [0.75, 2.442, 11.417], [3.568, 8.225, 11.355], [2.218, 7.992, 5.212], [0.15, 10.419, 12.136], [7.452, 2.305, 13.088], [8.254, 5.712, 6.176], [1.819, 0.489, 10.219], [6.946, 0.243, 7.113], [1.313, 0.938, 11.703], [9.748, 8.87, 24.384], [2.745, 2.372, 22.815], [7.994, 4.776, 24.811], [7.997, 0.962, 23.296], [9.743, 2.375, 22.812], [4.496, 0.962, 23.299], [4.476, 5.193, 19.497], [8.084, 9.03, 20.506], [2.745, 7.62, 22.799], [0.997, 10.014, 24.816], [8.191, 8.12, 17.525], [8.0, 10.019, 24.817], [9.747, 5.093, 22.996], [6.247, 8.871, 24.388], [6.245, 10.347, 23.007], [0.998, 6.208, 23.279], [7.208, 0.364, 16.802], [7.982, 1.774, 21.245], [4.493, 10.018, 24.822], [2.772, 0.822, 19.461], [9.752, 7.621, 22.796], [2.747, 3.626, 24.397], [6.246, 3.629, 24.392], [7.994, 2.333, 24.768], [2.657, 2.522, 20.618], [9.745, 3.627, 24.394], [9.748, 10.347, 23.0], [6.173, 6.513, 19.209], [4.603, 10.481, 19.317], [7.911, 5.39, 19.137], [4.498, 2.331, 24.772], [6.505, 4.043, 19.511], [6.25, 7.901, 20.589], [0.997, 0.961, 23.294], [9.822, 2.46, 20.648], [0.868, 6.482, 21.138], [0.996, 7.572, 24.755], [9.731, 7.922, 20.744], [0.997, 4.77, 24.812], [1.011, 5.052, 19.512], [4.394, 3.65, 20.843], [9.342, 0.882, 19.323], [6.247, 5.094, 22.991], [7.999, 7.578, 24.75], [6.242, 2.373, 22.812], [2.748, 5.091, 22.998], [2.682, 7.757, 20.733], [7.997, 6.211, 23.277], [2.67, 6.364, 19.337], [4.498, 4.775, 24.813], [8.068, 6.507, 21.053], [2.746, 8.869, 24.387], [0.901, 1.147, 21.177], [7.862, 10.094, 18.507], [0.992, 2.328, 24.769], [4.499, 6.462, 21.159], [1.054, 9.003, 20.495], [5.994, 1.951, 12.422], [6.248, 7.624, 22.798], [4.313, 8.942, 20.636], [1.113, 3.767, 21.065], [0.778, 2.344, 18.934], [10.02, 2.932, 16.359], [0.501, 4.748, 17.483], [4.5, 7.577, 24.75], [4.142, 0.63, 17.119], [6.155, 2.443, 20.696], [2.746, 10.345, 23.003], [8.471, 4.784, 17.307], [4.586, 1.122, 21.136], [4.497, 6.21, 23.277], [0.8, 0.212, 19.238], [1.932, 1.913, 15.062], [6.24, 1.172, 19.136], [3.019, 9.09, 17.808], [9.804, 6.816, 18.933], [4.543, 5.491, 17.437], [1.55, 0.528, 17.218], [2.865, 10.247, 16.866], [9.74, 4.49, 16.452], [3.496, 3.798, 13.162], [1.406, 2.794, 17.032], [5.303, 3.364, 16.485], [9.432, 4.292, 19.895], [2.88, 0.971, 14.401], [0.124, 7.555, 16.584], [2.461, 0.735, 12.912], [5.911, 1.524, 15.933], [9.792, 5.162, 15.159], [4.293, 4.512, 16.332], [6.112, 9.148, 18.947], [2.888, 3.98, 16.243], [7.173, 2.254, 14.655], [2.743, 3.888, 18.986], [9.702, 7.878, 17.656], [10.017, 9.222, 18.461], [2.758, 10.053, 15.278], [4.434, 4.875, 13.446], [4.56, 5.31, 14.977]]}, "structure_after_r2SCAN": {"cell_angstrom": [10.5, 10.5, 30.0], "elements": "O O Si O Si O Si O O O O Si O Si O O Si O O O O O O Si O O O O Si O O O Si Si Si O O Si O O Si O Si O O Si Si O O Si O Si Si O Si Si O O O O O O O O O O O Si O O Si Si Hf O O Hf O Hf Hf O O O O O O Hf O Hf O O O O O Hf Hf O Hf Hf O O Hf Hf O O Hf Hf Hf O O Hf O Hf O O O O O O Hf Hf O O O Hf O Hf O O O O O O O O O O O O Hf O O O Hf Hf O O O O O O P P O Zr O O P O O Zr O P O O O O P O O P O", "tags": "111000110001001010101111110011110111101001001100010100001011100110110101222222112212222211212222122111211211212111222212121211211121111121121121111111111111111111111111111", "positions_angstrom": [[8.117, 3.676, 12.62], [3.329, 5.931, 9.842], [0.527, 6.29, 10.876], [10.055, 2.446, 8.974], [4.059, 4.326, 6.024], [10.076, 6.903, 7.816], [3.206, 6.676, 11.283], [8.336, 1.08, 12.745], [9.13, 8.247, 5.938], [6.52, 6.773, 7.779], [8.006, 0.011, 5.87], [4.637, 9.069, 10.45], [5.602, 4.932, 5.959], [1.937, 6.441, 5.717], [1.11, 7.353, 9.76], [5.473, 0.71, 6.607], [7.21, 4.941, 12.154], [7.048, 4.171, 8.011], [7.474, 6.528, 12.242], [9.766, 10.467, 7.723], [8.87, 0.418, 10.187], [5.56, 7.91, 9.864], [3.855, 9.762, 9.226], [3.156, 0.706, 9.398], [4.788, 3.905, 9.548], [9.849, 7.036, 11.608], [3.003, 5.303, 5.178], [2.064, 6.485, 7.342], [8.967, 10.498, 11.75], [5.965, 4.65, 13.189], [2.064, 3.56, 9.403], [4.334, 6.15, 12.328], [3.913, 1.186, 6.451], [8.366, 7.59, 11.405], [6.377, 3.73, 9.455], [3.999, 1.592, 10.464], [1.783, 6.216, 11.891], [9.46, 9.825, 6.233], [6.99, 4.727, 10.564], [7.665, 1.368, 8.064], [1.809, 9.397, 5.974], [8.07, 7.704, 9.797], [6.841, 5.403, 6.956], [6.835, 9.361, 7.983], [8.262, 9.075, 12.014], [0.554, 3.322, 9.985], [6.793, 7.977, 8.838], [0.389, 10.054, 5.449], [3.007, 0.001, 5.741], [5.519, 1.378, 10.984], [3.948, 2.685, 5.732], [3.376, 4.487, 9.091], [1.074, 7.456, 8.177], [0.328, 6.162, 5.412], [9.141, 1.09, 8.739], [9.542, 6.713, 6.29], [4.161, 1.113, 14.372], [3.537, 4.511, 7.505], [6.511, 2.185, 9.966], [5.592, 10.232, 11.1], [0.036, 4.842, 10.293], [3.166, 1.264, 7.896], [1.465, 8.93, 7.537], [0.661, 2.477, 11.383], [3.514, 8.276, 11.315], [2.218, 7.992, 5.212], [0.051, 10.427, 12.084], [7.368, 2.306, 13.128], [8.254, 5.712, 6.176], [1.735, 0.51, 10.151], [6.946, 0.243, 7.113], [1.18, 0.959, 11.614], [9.08, 9.45, 24.11], [2.076, 2.952, 22.541], [7.325, 5.356, 24.537], [7.328, 1.542, 23.022], [9.074, 2.954, 22.538], [3.827, 1.542, 23.025], [3.811, 5.701, 19.191], [7.411, 9.566, 20.371], [2.076, 8.2, 22.525], [0.328, 10.594, 24.542], [7.516, 7.929, 17.689], [7.331, 10.598, 24.543], [9.078, 5.673, 22.722], [5.578, 9.451, 24.114], [5.576, 10.927, 22.733], [0.329, 6.788, 23.005], [6.716, 0.46, 16.679], [7.328, 2.344, 20.967], [3.824, 10.598, 24.548], [2.093, 1.306, 19.24], [9.083, 8.2, 22.522], [2.078, 4.206, 24.123], [5.577, 4.209, 24.118], [7.325, 2.912, 24.494], [1.986, 3.045, 20.333], [9.076, 4.207, 24.12], [9.079, 10.927, 22.726], [5.428, 6.984, 18.983], [3.936, 10.987, 19.169], [7.278, 5.996, 18.714], [3.829, 2.91, 24.498], [5.946, 4.571, 19.211], [5.55, 8.362, 20.357], [0.328, 1.541, 23.02], [9.179, 3.051, 20.363], [0.252, 7.022, 20.898], [0.327, 8.152, 24.481], [9.063, 8.406, 20.477], [0.328, 5.35, 24.538], [0.364, 5.566, 19.189], [3.737, 4.188, 20.529], [8.703, 1.411, 19.115], [5.578, 5.674, 22.717], [7.33, 8.158, 24.476], [5.573, 2.953, 22.538], [2.079, 5.671, 22.724], [2.001, 8.265, 20.439], [7.328, 6.791, 23.003], [2.046, 6.839, 19.042], [3.829, 5.355, 24.539], [7.427, 7.036, 20.702], [2.077, 9.449, 24.113], [0.235, 1.702, 20.903], [7.177, 10.664, 18.534], [0.323, 2.907, 24.495], [3.804, 6.998, 20.9], [0.352, 9.526, 20.204], [5.936, 2.003, 12.391], [5.58, 8.204, 22.524], [3.618, 9.474, 20.463], [0.473, 4.31, 20.756], [0.127, 2.826, 18.646], [9.617, 3.37, 15.973], [-0.053, 5.22, 17.145], [3.831, 8.157, 24.476], [3.555, 0.914, 17.02], [5.532, 3.033, 20.402], [2.077, 10.925, 22.729], [7.934, 5.102, 17.0], [3.956, 1.696, 20.86], [3.828, 6.79, 23.004], [0.119, 0.702, 18.972], [1.864, 2.221, 14.914], [5.646, 1.666, 18.866], [2.247, 9.48, 17.772], [9.525, 7.298, 18.697], [4.142, 5.757, 17.147], [0.947, 0.946, 16.982], [2.244, 10.594, 16.767], [9.207, 4.905, 16.121], [3.569, 3.773, 12.966], [0.938, 3.264, 16.795], [4.63, 3.516, 16.191], [8.806, 4.873, 19.559], [2.639, 1.11, 14.302], [-0.741, 8.126, 16.241], [2.295, 0.807, 12.827], [5.516, 1.705, 15.825], [9.176, 5.612, 14.845], [3.806, 4.801, 16.035], [5.429, 9.639, 18.787], [2.332, 4.531, 15.916], [6.948, 2.332, 14.675], [2.09, 4.32, 18.615], [9.017, 8.228, 17.472], [9.145, 9.668, 18.194], [2.259, 10.273, 15.208], [4.439, 4.906, 13.25], [4.265, 5.539, 14.706]]}, "run_times": ["melt and quench of 2 cells with the learned potential PET-MAD, 64 runs (171 atoms): 2,041 to 5,690 s each on 4 vCPUs (AMD EPYC, Intel Xeon).", "r²SCAN relaxation, 128 runs (171 atoms): 149 to 889 s each on 16 vCPUs (AMD EPYC, Intel Xeon).", "HSE06 single point, 4 runs (171 atoms): 454 to 640 s each on 16 vCPUs (AMD EPYC, Intel Xeon)."]}